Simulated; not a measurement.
{"formula": "Mg2SnS4", "space_group": "Pnma", "property": "point defect", "of": {"defect": "Sb on Sn's site"}, "method": {"name": "r²SCAN supercell at one k-point, searched from several starting structures in PBEsol, corrected for its size, and set against HSE06's band edges", "program": "VASP 6.6.1, with our DFT code for the band edges and the permittivity, and pydefect 0.10.1 for the correction"}, "notes": ["Charges from +1 to −1 were calculated, in a supercell of 56 atoms whose images lie 9.8 Å apart. There, at one mean-value k-point, away from Γ, VASP relaxed eleven defect structures with PBEsol, and then, with r²SCAN, the best at each charge that the defect held. A relaxation stops, often at its first step in the second functional, once it is predicted to gain under 4 meV more in the first or 8 meV in the second, and that gain is counted. One that runs out of steps may have up to 50 meV left. The size correction (after Kumagai and Oba) uses a static permittivity of 9.5 to 10.8 by axis.", "The remaining notes are on the crystal's structure and ground state.", "The gap in r²SCAN is typically 20 to 30% too narrow, by our tests."], "caution": "Some of these results are doubtful; see the notes after them.", "structure": {"cell": {"a": 13.011, "b": 7.541, "c": 6.242}, "sites": [["Mg", "4a", 0, 0, 0], ["Mg", "4c", 0.2306, 0.25, 0.4987], ["Sn", "4c", 0.41, 0.25, 0.9247], ["S", "4c", 0.0752, 0.25, 0.7511], ["S", "4c", 0.4078, 0.25, 0.3036], ["S", "8d", 0.1683, 0.5041, 0.2428]], "relaxed_in": "r²SCAN", "starting_structure": "a calculated one from the Materials Project"}, "values": {"host_band_gap_eV": 3.24, "stable_charges": [1, 0, -1], "transition_levels": [{"charges": "+1/0", "above_valence_band_eV": 1.92, "below_conduction_band_eV": 1.32}, {"charges": "0/-1", "above_valence_band_eV": 2.25, "below_conduction_band_eV": 0.99}], "formation_energy_with_fermi_level_at_valence_band_top_eV": {"+1": -0.95, "0": 0.97, "-1": 3.23}, "formation_energy_with_fermi_level_in_mid_gap_eV": 0.67, "growth_for_these_energies": {"favours_the_defect": "most", "chemical_potentials_from_elements_at_0_K_eV": {"Sb": -0.8, "Sn": -1.48}, "in_equilibrium_with": ["the phases into which the crystal would decompose, in its place", "elemental S", "solid MgS from the Materials Project", "solid SnS₂ from the Materials Project", "solid MgSb₂S₄ (structure by analogy)"]}, "unpaired_electrons": {"+1": 0, "0": 1, "-1": 0}, "capture_of_a_carrier": {"charge_before": 0, "captures": "hole", "zero_phonon_line_eV": 1.92, "relaxation_energy_eV": 0.68, "mean_phonon_energy_meV": 34, "huang_rhys_factor": 20.2, "classical_barrier_to_nonradiative_capture_eV": 0.56, "emission_peak_if_radiative_eV": 1.24, "emission_width_at_300_K_eV": 0.47}}, "ground_state": {"method": "r²SCAN", "program": "our DFT code", "energy_above_hull_meV_per_atom": 10, "magnetic_order": "none"}, "notes_on_the_results": {"notes": ["Aligned by the mean electrostatic potential, HSE06's valence-band top lies 0.42 eV below r²SCAN's, and its conduction-band bottom 0.14 eV above r²SCAN's, whose gap is 2.69 eV with the supercell's settings. These values leave out spin–orbit coupling, which hardly changes the ground state's gap. Unless it is said below, a deep level stays put while those edges move, so its depth changes by that edge's shift.", "At a charge of +1, it has 4 S at 2.35 to 2.37 Å, where Sn had 4 S at 2.37 to 2.41 Å. At a charge of 0, with one unpaired electron and 91% of the atoms' spin on four S and one Sb, it has 4 S at 2.46 to 2.53 Å, where Sn had 4 S at 2.37 to 2.41 Å. At a charge of −1, it has 4 S at 2.52 to 2.66 Å, where Sn had 4 S at 2.37 to 2.41 Å, and lies 0.4 Å off the site.", "These energies put the crystal 10 meV per atom above its competing phases of other formulas, which is within the functional's error, so it is taken as level with them, which narrows the chemical potentials' range or fixes them.", "At a charge of 0 the defect can capture a hole from the valence-band top, which frees 1.92 eV. The atoms then move, by 2.1 amu^½ Å in mass-weighted distance, and give 0.68 eV to phonons, so the emission peaks at 1.24 eV. Of that relaxation, 0.16 eV is the correction for the cell's size, mostly for the ions' polarisation beyond it. The motion and its forces are only those within the cell. By the forces that set off that motion, the phonons' mean energy is 34 meV, and so the Huang–Rhys factor is 20. That makes the band 0.36 eV wide at half its height in the cold, and 0.47 eV at 300 K. The two states' parabolas cross 0.56 eV up, which is the classical barrier to capture without light. Any error in HSE06's gap passes into these energies. Stiff modes rule the phonons' mean energy, so the Huang–Rhys factor is a lower bound. In our tests in GaN, this method's emission peaks were 0.15 to 0.9 eV too low.", "With the Fermi level less than 0.95 eV above the valence-band top, or less than 0.02 eV below the conduction-band bottom, its energy is below zero, so it would form until it had pushed the Fermi level back.", "Only the nearest neighbours are listed, so longer bonds may be left out. HSE06 often makes so wide a gap too narrow, by a few tenths of an eV or, in the widest, by over 2 eV, so levels may lie further from one edge or both than is given, and one just inside the true gap may be missed. The edges' error also passes into the formation energies of charged states, and of those with a shallow or localised carrier."], "on_the_method": {"known_error": "Twenty donors' levels were 0.15 eV from measured ones on average, but the seven deeper than 0.1 eV were 0.4 off and the worst 1.4; formation energies were 0.5 eV off for Schottky and Frenkel pairs, nearly all in halides, and a like calculation of neutral oxygen vacancies was 0.8 eV off."}}, "run_times": {"this_property": ["Our DFT code, r²SCAN single point (28 atoms, 18 k-points): 11 s on 4 vCPUs (AMD EPYC).", "Our DFT code, HSE06 single point (28 atoms, 18 k-points): 98 s on 32 vCPUs (Intel Xeon).", "Our DFT code, r²SCAN single point with band energies (28 atoms, 32 k-points, bands at 4 k-points): 16 s on 4 vCPUs (AMD EPYC).", "Our DFT code, r²SCAN DFPT Γ-point phonons, permittivity and Born charges with their ground state (28 atoms, 24 k-points, further k-points of its own for the field's response): 2.8 min on 16 vCPUs (AMD EPYC).", "pydefect, finite-size charge corrections, 12 runs: 2 s each on 4 vCPUs (Intel Xeon), summing to 24 s.", "Its runs, timed or not, include those on the perfect crystal, and any on an element, but not those behind its hull of competing phases."]}}